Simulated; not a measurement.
{"formula": "HfVSe4", "space_group": "C2/m", "property": "magnetic moments under pressure", "method": {"name": "r²SCAN+rVV10, from cells of slightly less and more volume with the shape and atoms relaxed, at 0 K", "program": "dft", "known_error": "In our tests of r²SCAN on three strongly magnetic metals, the net moment's fall with pressure was within 12% of the measured one in two of them, but three times too small in YFe₂, and in 29 crystals whose d ln m/d ln V was 1 or more, another meta-GGA found no magnetic order in half, and typically differed by a factor of two in the rest."}, "notes": ["Its molecules, chains or layers are only weakly bound to one another, so the modulus, and any slope per GPa, is rough.", "The values leave out spin–orbit coupling.", "The remaining notes are on the crystal's structure and ground state.", "Without a U, r²SCAN+rVV10 can turn an insulating sulfide or selenide with moments into a metal, as r²SCAN did GaV₄S₈ in our tests, though most such metals had no gap in HSE06 either.", "r²SCAN+rVV10 can give a metal moments that are too large, or that the real one lacks, and can choose the wrong order."], "caution": "The crystal's structure or ground state is in some doubt; see the notes after the results.", "structure": {"cell": {"a": 13.758, "b": 3.594, "c": 6.228, "beta": 116.77}, "sites": [["Hf", "2a", 0, 0, 0], ["V", "2d", 0, 0.5, 0.5], ["Se", "4i", 0.1237, 0, 0.7759], ["Se", "4i", 0.3713, 0, 0.6963]], "relaxed_in": "r²SCAN+rVV10", "starting_structure": "a guess, made by putting other elements into a structure that a learned potential had relaxed, and scaling its cell"}, "values": {"log_moment_slope_with_log_volume": 0.17, "hydrostatic_bulk_modulus_GPa": 29.8}, "ground_state": {"method": "r²SCAN+rVV10", "program": "dft", "energy_above_hull_meV_per_atom": 54, "magnetic_order": "ferromagnetic", "kind_of_order_is_decided_in_this_method": false}, "notes_on_the_results": {"notes": ["With 2% less and more volume (steps of 0.02 in ln V), and the shape and atoms relaxed, in the same magnetic order, the pressure changes by +0.67 and −0.52 GPa, which is a bulk modulus of 29.8 GPa. Each 1% of volume changes a by 0.60%, b by 0.14% and c by 0.12%, and the angles too.", "The integral of the spin density's size, which is 0.37 μB per atom, changes by −0.43% when squeezed and by +0.26% when stretched, so d ln m/d ln V is 0.17. The net moment changes by +0.009 and −0.007 μB per formula unit.", "The remaining notes are on the crystal's structure and ground state.", "The magnetic order is undecided, since the lowest states are too close to rank with confidence."]}, "run_times": {"this_property": ["r²SCAN+rVV10 relaxation in a fixed cell, 9 runs (6 atoms, 648 k-points, spin-polarised): from 15 s (1 step) to 61 s (4 steps) on 16 vCPUs, summing to 4.7 min."]}}